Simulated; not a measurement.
{"formula": "PtCuSi", "space_group": "F-43m", "property": "plasma frequency and Fermi velocity", "method": {"name": "r²SCAN", "program": "The DFT code and BoltzTraP2 26.3.1", "known_error": "In our tests on 28 metals, its plasma frequencies missed the measured ones by 13% in the median and were mostly too high, most of all in the magnets Fe and FeSn, at 1.7 and 2.6 times the measured."}, "notes": ["BoltzTraP2 interpolated the bands from 165 irreducible k-points. The sums over the Fermi surface are at 300 K, without spin–orbit coupling. The plasma frequency is Drude's, unscreened. All electrons are taken to have one mean free path λ, which isn't calculated. Correlations that make electrons heavier are left out."], "structure": {"cell": {"a": 5.596}, "sites": [["Pt", "4a", 0, 0, 0], ["Cu", "4b", 0.5, 0.5, 0.5], ["Si", "4c", 0.25, 0.25, 0.25]], "relaxed_in": "r²SCAN", "starting_structure": "a calculated one from the Open Quantum Materials Database"}, "values": {"plasma_frequency_eV": 8.63, "rms_fermi_velocity_1e5_m_per_s": 10.2, "resistivity_times_mean_free_path_1e-16_ohm_m2": 6.97}, "ground_state": {"method": "r²SCAN", "program": "dft", "energy_above_hull_meV_per_atom": 58, "magnetic_order": "none"}, "notes_on_the_results": {"notes": ["On their own k-mesh, these sums have 0.40 states per eV and atom at the Fermi level."]}, "run_times": {"this_property": ["r²SCAN single point with band energies, 3 runs (3 atoms, 1,024 k-points): from 5 s (bands at 72 k-points) to 12 s (bands at 320 k-points) on 4 vCPUs (AMD EPYC), summing to 24 s.", "BoltzTraP2, band interpolation and Boltzmann transport, 2 runs (3 atoms, 3 bands): 7 s (165 irreducible k-points) and 8 s (72 irreducible k-points) on 4 vCPUs (AMD EPYC).", "Together these used 2.6 vCPU-minutes."]}}